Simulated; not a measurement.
{"formula": "Na4Y3InSe8", "space_group": "R-3m", "property": "electric field gradients and quadrupole couplings", "method": {"name": "r²SCAN+rVV10", "program": "dft", "known_error": "In our tests on 74 crystals, 83 quadrupole couplings of various elements lay typically 10% from the measured ones, and within 25% four times in five, though small ones can be far off."}, "notes": ["The gradients are for atoms at rest. Vzz is the tensor's principal value of largest size. A coupling is the size of eQVzz/h, for the isotope's tabulated quadrupole moment Q (Stone, IAEA, INDC(NDS)-0833, 2021). A site's number counts its element's sites in the structure's order.", "Spin–orbit coupling is left out, which can move the gradients at and beside In. In our tests it moved some heavy elements' by next to nothing, and Bi's in Bi₂Se₃ by over half."], "caution": "The crystal's structure or ground state is in some doubt; see the notes after the results.", "values": {"sites": {"Na1": {"Vzz_1e21_V_per_m2": -0.088, "asymmetry": 0.0, "isotope": "23Na", "quadrupole_coupling_size_MHz": 0.222, "highest_NQR_line_MHz": 0.111}, "Na2": {"Vzz_1e21_V_per_m2": -0.142, "asymmetry": 0.19, "isotope": "23Na", "quadrupole_coupling_size_MHz": 0.357, "highest_NQR_line_MHz": 0.179}, "Y": {"Vzz_1e21_V_per_m2": 1.05, "asymmetry": 0.18}, "In": {"Vzz_1e21_V_per_m2": -0.64, "asymmetry": 0.0, "Vzz_axis": "along c", "isotope": "115In", "quadrupole_coupling_size_MHz": 11.9, "highest_NQR_line_MHz": 1.98}, "Se1": {"Vzz_1e21_V_per_m2": 0.51, "asymmetry": 0.0}, "Se2": {"Vzz_1e21_V_per_m2": 13.3, "asymmetry": 0.03}}}, "structure": {"cell": {"a": 8.16, "c": 20.677}, "sites": [["Na", "3a", 0, 0, 0], ["Na", "9e", 0.5, 0, 0], ["Y", "9d", 0.5, 0, 0.5], ["In", "3b", 0, 0, 0.5], ["Se", "6c", 0, 0, 0.2443], ["Se", "18h", 0.1632, 0.8368, 0.5771]], "relaxed_in": "r²SCAN+rVV10", "starting_structure": "a calculated one from the Alexandria database"}, "ground_state": {"method": "r²SCAN+rVV10", "program": "dft", "energy_above_hull_meV_per_atom": 18, "magnetic_order": "none"}, "notes_on_the_results": {"notes": ["By Löwdin's projections, In's p orbital along the axis of Vzz holds 0.54 electrons, and the two across it 0.53 each on average. These counts move charge from anions to cations, so they compare only between sites with like neighbours, and to about 0.03 electron. In our tests an imbalance of under 0.2 electron followed the gradient poorly.", "The remaining notes are on the crystal's structure and ground state.", "At its size, the gap in r²SCAN+rVV10 is typically 20 to 40% too narrow, by our tests, and can be under half the real one."]}, "run_times": {"this_property": ["r²SCAN+rVV10 single point with electric field gradients (16 atoms, 100 k-points): 56 s on 4 vCPUs (Intel Xeon).", "r²SCAN+rVV10 single point (16 atoms, 100 k-points): 78 s on 4 vCPUs (Intel Xeon).", "Together these used 8.9 vCPU-minutes."]}}